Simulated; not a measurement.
{"formula": "WRh6Zn5", "space_group": "Cmmm", "property": "relaxed structure and formation energy", "method": {"name": "r²SCAN", "program": "dft", "known_error": "On alloys and other crystals with few anions or none in our tests, it missed measured formation enthalpies by 0.05 eV per atom and volumes by 1.5% on average. Its competing phases and elements may have used any of our builds. Put on one zero, their energies agreed within 0.13 meV per atom in nine of ten, but about one magnetic run in fifty ended in another state."}, "notes": ["A learned potential took the relaxation's first steps, and DFT finished it. No distortion of lower symmetry was looked for, except any that an order of spins or orbitals brings, so the crystal may be unstable against one.", "The values with spin–orbit coupling rest on a further run, with no atom moved. All the others leave it out.", "The hull is built from a list of measured and predicted phases of these elements, in the same method. Most of those were relaxed by a learned potential and then loosely by DFT, which in a few left the potential's cell as it was.", "In our tests the cohesive energies of 22 transition metals missed by 0.4 eV per atom on average, and a compound carries its elements' errors in proportion.", "The states at the Fermi level are averaged over about 0.1 eV.", "A label such as Rh1 counts that element's sites, in the structure's order.", "The formation energy is relative to bcc W, fcc Rh and hcp Zn.", "Our list of phases has no other structure of this formula, so none was compared."], "structure": {"cell": {"a": 4.265, "b": 12.739, "c": 6.002}, "sites": [["W", "2a", 0, 0, 0], ["Rh", "4l", 0, 0.5, 0.2483], ["Rh", "8n", 0, 0.1641, 0.2504], ["Zn", "2d", 0, 0, 0.5], ["Zn", "4i", 0, 0.3305, 0], ["Zn", "4j", 0, 0.333, 0.5]], "relaxed_in": "r²SCAN", "before_relaxation": {"source": "a guess, made by putting other elements into another crystal's structure, and relaxing or resizing it with learned potentials", "space_group": "Cmmm", "cell": {"a": 4.271, "b": 12.749, "c": 6.027}, "sites": [["W", "2a", 0, 0, 0], ["Rh", "4l", 0, 0.5, 0.2457], ["Rh", "8n", 0, 0.1643, 0.2499], ["Zn", "2d", 0, 0, 0.5], ["Zn", "4i", 0, 0.3308, 0], ["Zn", "4j", 0, 0.3335, 0.5]]}}, "values": {"formation_energy_eV_per_atom": -0.452, "energy_above_hull_meV_per_atom": 0, "cohesive_energy_eV_per_atom": 4.45, "band_gap_eV": 0.0, "states_at_fermi_level_per_eV_per_atom": 0.36, "unenhanced_sommerfeld_coefficient_mJ_per_K2_per_mol_of_atoms": 0.85, "density_g_per_cm3": 11.49, "volume_Å3_per_atom": 13.59, "magnetic_order": "none", "formation_energy_with_spin_orbit_eV_per_atom": -0.449, "band_gap_with_spin_orbit_eV": 0.0, "states_at_fermi_level_with_spin_orbit_per_eV_per_atom": 0.37, "dimensions_of_bonding": 3, "is_polar": false, "nearest_neighbours_Å": {"Rh–Zn": 2.57, "W–Rh": 2.57}, "neighbours": {"W": "8 Rh (4 at 2.57 and 4 at 2.60 Å) and 6 Zn (2 at 3.00 and 4 at 3.03 Å)", "Rh1": "2 W at 2.60 Å, 6 Zn (4 at 2.61 and 2 at 2.62 Å) and 6 Rh (1 at 2.98, 4 at 2.99 and 1 at 3.02 Å)", "Rh2": "7 Zn at 2.57 to 2.62 Å, 1 W at 2.57 Å and 6 Rh at 2.99 to 3.06 Å", "Zn1": "8 Rh (4 at 2.57 and 4 at 2.61 Å), 2 W at 3.00 Å and 4 Zn at 3.01 Å", "Zn2": "8 Rh (2 at 2.60, 4 at 2.61 and 2 at 2.62 Å), 4 Zn (2 at 2.96 and 2 at 3.00 Å) and 2 W at 3.03 Å", "Zn3": "8 Rh (6 at 2.61 and 2 at 2.62 Å) and 6 Zn (4 at 3.00 and 2 at 3.01 Å)"}, "lowest_mixture_of_other_formulas": [{"formula": "WRh4Zn3", "space_group": "P4/mmm", "share_of_atoms": 0.667, "formation_energy_eV_per_atom": -0.413, "structure_is_from": "Alexandria"}, {"formula": "RhZn", "space_group": "Pm-3m", "share_of_atoms": 0.333, "formation_energy_eV_per_atom": -0.436, "structure_is_from": "the Materials Project"}], "energy_above_that_mixture_meV_per_atom": -32}, "notes_on_the_results": {"notes": ["The relaxed crystal is itself among the listed phases, one built by analogy with a form of CrRh₆Zn₅.", "No lower state came from starting with parallel spins."]}, "run_times": {"relaxation_and_ground_state": ["The learned potential PET-MAD, first guess at the structure, which DFT may not use (12 atoms): 18 s on 4 vCPUs (AMD EPYC).", "r²SCAN single point, 5 runs (12 atoms): from 16 s (192 k-points, light settings) to 38 s (540 k-points) on 4 vCPUs (AMD EPYC), summing to 2.0 min.", "r²SCAN relaxation (12 atoms, 216 k-points, 5 steps): 12 s on 16 vCPUs (AMD EPYC).", "r²SCAN single point with band energies (12 atoms, 270 k-points, bands at 220 k-points): 16 s on 16 vCPUs (AMD EPYC).", "r²SCAN single point with density of states (12 atoms, 144 k-points, 1,152-point k-mesh for the density of states): 16 s on 16 vCPUs (AMD EPYC).", "r²SCAN+SOC single point with density of states (12 atoms, 144 k-points, 1,152-point k-mesh for the density of states): 44 s on 16 vCPUs (AMD EPYC).", "Together these used 33 vCPU-minutes."]}}